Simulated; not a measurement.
{"formula": "TiSn7O16", "space_group": "Immm", "property": "point defect", "of": {"defect": "Nd on Sn's site", "site": ["Sn", "4i", 0, 0, 0.2474]}, "method": {"name": "HSE06 supercell at one k-point, with the atoms held where r²SCAN left them after a search in PBEsol, and corrected for its size, with the 4f electrons of Nd held in the core, as many as Nd³⁺ has", "program": "VASP 6.6.1, with our DFT code for the band gap and the permittivities, and pydefect 0.10.1 for the correction", "known_error": "This sort of defect wasn't checked systematically, but donors' levels deeper than 0.1 eV were 0.3 eV from measured ones on average, and anion vacancies' 0.5 eV; any level at which the 4f shell of Nd gains or loses an electron is missing, and so is any charge that needs one; it binds localised holes less deeply than our study in r²SCAN, by up to 2 eV in the widest gaps."}, "notes": ["VASP then ran HSE06 on three of the defect's structures and on the perfect cell, with the atoms held. Those are the states that were stable in r²SCAN or might become so, and the hybrid hasn't tested any other charge. The valence-band top is the perfect cell's highest level, moved by r²SCAN's step from its k-point to the true top, and the gap of 3.4 eV is HSE06's by our DFT code. These values leave out spin–orbit coupling, which hardly changes the ground state's gap.", "The 4f electrons of Nd are held in the core, so any band edge, level or trapping that they would bring is left out.", "This Nd has no valence electron left to give once the defect's charge is −1, so at +1 the further holes are on the host's atoms, some of which may have formed a new bond. Only the nearest neighbours are listed, so longer bonds may be left out.", "In such a compound of Ti, HSE06's gap may be too wide as well as too narrow, and the levels' depths err with it.", "The remaining notes are on the crystal's structure and ground state.", "The gap in r²SCAN is typically 20 to 30% too narrow, by our tests."], "caution": "Some of these results are doubtful; see the notes after them.", "values": {"host_band_gap_eV": 3.39, "stable_charges": null, "transition_levels": [{"charges": "+1/0", "above_valence_band_eV": null, "below_conduction_band_eV": null}, {"charges": "0/-1", "above_valence_band_eV": null, "below_conduction_band_eV": null}]}, "structure": {"cell": {"a": 6.7, "b": 6.708, "c": 12.692}, "sites": [["Ti", "2a", 0, 0, 0], ["Sn", "2c", 0.5, 0.5, 0], ["Sn", "4i", 0, 0, 0.2474], ["Sn", "4j", 0.5, 0, 0.1236], ["Sn", "4j", 0.5, 0, 0.3757], ["O", "4e", 0.2988, 0, 0], ["O", "4f", 0.1955, 0.5, 0], ["O", "8l", 0, 0.1904, 0.1189], ["O", "8l", 0, 0.1944, 0.374], ["O", "8m", 0.3058, 0, 0.2499]], "relaxed_in": "r²SCAN", "starting_structure": "an ordered model of a disordered alloy, made by putting other elements into a structure from the Materials Project or the Crystallography Open Database and relaxing it with the learned potential PET-OMat"}, "ground_state": {"method": "r²SCAN", "program": "our DFT code", "energy_above_hull_meV_per_atom": 15, "magnetic_order": "none"}, "notes_on_the_results": {"notes": ["Charges from +1 to −1 were calculated, in a supercell of 96 atoms whose images lie 9.5 Å apart. There, at one mean-value k-point, away from Γ, VASP relaxed ten defect structures with PBEsol, and then, with r²SCAN, the best at each charge that the defect held. A relaxation stops, often at its first step in the second functional, once it is predicted to gain under 4 meV more in the first or 8 meV in the second, and that gain is counted. One that runs out of steps may have up to 50 meV left. The size correction (after Kumagai and Oba) uses a static permittivity of 13.3 to 18.1 by axis. Of three sites it is on the one that is lowest at a charge of −1, by 0.29 and 0.68 eV in PBEsol. Its other charges were started only there, and on another site its levels may differ. Of the four sites that Sn has, only three were calculated.", "As the Fermi level rises through the gap, the defect's charge seems to go from +1 to 0, then −1. (+1/0) isn't settled: at a charge of 0, the study in r²SCAN, with self-interaction taken out, traps its hole, and the hybrid binds it less than that study does, and by under 0.6 eV if at all, on a structure from that study. The charge of +1 may not be stable at all, since the state at a charge of 0 may lie lower. (0/−1) isn't settled: at a charge of 0, the study in r²SCAN, with self-interaction taken out, traps its hole, and the hybrid binds it less than that study does, and by under 0.6 eV if at all, on a structure from that study. Whatever that state's energy, the charges +1 and −1 cross 0.31 eV above the valence-band top and 3.07 eV below the conduction-band bottom, so the acceptor level is at least that deep.", "Counting from the valence-band top, the study from r²SCAN's energies, in the same gap, has (0/−1) at 0.76 eV. That study's energy at a charge of 0 isn't plain r²SCAN's, whose self-interaction tends to spread a carrier. The trapped hole's energy is taken from its orbital, as calculated in the same structure without that carrier.", "At a charge of −1, it has 6 O at 2.24 to 2.41 Å, where Sn had 6 O at 2.06 Å, and lies 0.3 Å off the site. At a charge of +1, it has 6 O at 2.19 to 2.48 Å, where Sn had 6 O at 2.06 Å, and lies 0.6 Å off the site, and one O atom has moved 1.1 Å off its site.", "At a charge of +1, HSE06 leaves a force of 1.0 eV/Å, net of any in the perfect cell, on an atom, so that state might gain up to some tenths of an eV by relaxing. With self-interaction taken out, the study in r²SCAN traps a hole 0.76 eV from the valence-band top, at a charge of 0. Methods can differ by half an eV or more on such a carrier, even on one structure.", "These further numbers aren't settled. A state at a charge of 0 isn't counted, since a carrier is bound less than in r²SCAN with its self-interaction taken out. If it is counted, then by HSE06's own states, at +1, 0 and −1, (+1/0) lies 0.17 eV above the valence-band top, and (0/−1) lies 0.46 eV above the valence-band top.", "No starting structure put a second hole into the first one's distortion, so a state with two may lie lower than any here, which would deepen its level or add one."]}, "run_times": {"this_property": ["Our DFT code, r²SCAN single point (24 atoms, 32 k-points): 19 s on 4 vCPUs (Intel Xeon).", "Our DFT code, HSE06 single point (24 atoms, 32 k-points): 62 s on 16 vCPUs (AMD EPYC).", "Our DFT code, r²SCAN single point with band energies (24 atoms, 75 k-points, bands at 4 k-points): 23 s on 4 vCPUs (Intel Xeon).", "Our DFT code, r²SCAN DFPT Γ-point phonons, permittivity and Born charges with their ground state (24 atoms, 72 k-points, further k-points of its own for the field's response): 95 s on 16 vCPUs (AMD EPYC).", "pydefect, finite-size charge corrections, 20 runs: 2 to 6 s each on 4 vCPUs, summing to 66 s.", "Its runs, timed or not, include those on the perfect crystal, and the semilocal search for the defect's structures."]}}